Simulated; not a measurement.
{"formula": "Mg5Cu", "space_group": "C2/m", "property": "plasma frequency and Fermi velocity", "method": {"name": "r²SCAN", "program": "The DFT code and BoltzTraP2 26.3.1", "known_error": "In our tests on 28 metals, its plasma frequencies missed the measured ones by 13% in the median and were mostly too high, most of all in the magnets Fe and FeSn, at 1.7 and 2.6 times the measured."}, "notes": ["BoltzTraP2 interpolated the bands from 3596 irreducible k-points. The sums over the Fermi surface are at 300 K, without spin–orbit coupling. The plasma frequency is Drude's, unscreened. All electrons are taken to have one mean free path λ, which isn't calculated. Correlations that make electrons heavier are left out."], "caution": "The crystal's structure or ground state is in some doubt; see the notes after the results.", "values": {"plasma_frequency_eV": 6.97, "rms_fermi_velocity_1e5_m_per_s": 10.6, "resistivity_times_mean_free_path_1e-16_ohm_m2": 11.2, "lowest_plasma_frequency_eV": 6.69, "highest_plasma_frequency_eV": 7.34, "resistivity_times_mean_free_path_along_best_axis_1e-16_ohm_m2": 10.2, "resistivity_times_mean_free_path_along_worst_axis_1e-16_ohm_m2": 12.0}, "structure": {"cell": {"a": 10.769, "b": 3.238, "c": 7.354, "beta": 110.71}, "sites": [["Mg", "2a", 0, 0, 0], ["Mg", "4i", 0.3324, 0, 0.2001], ["Mg", "4i", 0.3586, 0, 0.641], ["Cu", "2c", 0, 0, 0.5]], "relaxed_in": "r²SCAN", "starting_structure": "a calculated one from the Alexandria database"}, "ground_state": {"method": "r²SCAN", "program": "dft", "energy_above_hull_meV_per_atom": 52, "magnetic_order": "none"}, "notes_on_the_results": {"notes": ["The plasma frequency is 7.34 eV at 11° from c, 6.86 at 11° from the normal to the bc plane and 6.69 along b, with a root mean square of 6.97. On their own k-mesh, these sums have 0.33 states per eV and atom at the Fermi level.", "The resistivity times λ is 10.2 × 10⁻¹⁶ Ω m² at 6° from c, 11.7 at 6° from the normal to the bc plane and 12.0 along b, with a harmonic mean of 11.2.", "The remaining notes are on the crystal's structure and ground state.", "Another structure of this formula, one from Alexandria in space group P4/mmm, lies 13 meV per atom below the crystal."]}, "run_times": {"this_property": ["r²SCAN single point with band energies, 8 runs (6 atoms, 432 k-points): from 7 s (bands at 205 k-points) to 33 s (bands at 1,798 k-points) on 16 vCPUs (Intel Xeon), summing to 1.7 min.", "BoltzTraP2, band interpolation and Boltzmann transport, 3 runs (6 atoms, 5 bands): from 7 s (205 irreducible k-points) to 11 s (1,357 irreducible k-points) on 4 vCPUs (AMD EPYC), summing to 26 s.", "BoltzTraP2, band interpolation and Boltzmann transport (6 atoms, 5 bands, 3,596 irreducible k-points): 26 s on 32 vCPUs (AMD EPYC).", "Together these used 43 vCPU-minutes."]}}